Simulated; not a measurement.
{"formula": "Y2Co5B4", "space_group": "Fmmm", "property": "electric field gradients and quadrupole couplings", "method": {"name": "r²SCAN", "program": "dft", "known_error": "In our tests on 74 crystals, none a known magnet or with a U, 83 quadrupole couplings lay typically 10% from the measured ones, but small ones can be far off, and in four salts with nearly degenerate d orbitals Fe's Mössbauer splittings were mostly 1.6 to 3 times too large."}, "notes": ["The gradients are for atoms at rest. Vzz is the tensor's principal value of largest size. A coupling is the size of eQVzz/h, for the isotope's tabulated quadrupole moment Q (Stone, IAEA, INDC(NDS)-0833, 2021). A site's number counts its element's sites in the structure's order.", "The gradients are those of the magnetic state, whose order, uneven filling of the orbitals or slight distortion can give a site a gradient or an asymmetry that the structure's symmetry forbids. Where it makes a site's atoms differ, the largest is given. An NQR line leaves out the hyperfine field of that order, which would split it.", "The remaining notes are on the crystal's structure and ground state.", "r²SCAN puts the magnetic metals Cr, Fe and Co too low in energy beside many of their compounds, so one that has been made can seem unstable, most of all where that element is among its competing phases.", "r²SCAN can give a metal moments that are too large, or that the real one lacks, and can choose the wrong order."], "caution": "Some of these results are doubtful; see the notes after them.", "values": {"sites": {"Y": {"Vzz_1e21_V_per_m2": 10.0, "asymmetry": 0.87}, "Co1": {"Vzz_1e21_V_per_m2": -2.46, "asymmetry": 0.26, "isotope": "59Co", "quadrupole_coupling_size_MHz": 25.0, "highest_NQR_line_MHz": 5.31}, "Co2": {"Vzz_1e21_V_per_m2": -3.18, "asymmetry": 0.14, "isotope": "59Co", "quadrupole_coupling_size_MHz": 32.2, "highest_NQR_line_MHz": 6.9}, "Co3": {"Vzz_1e21_V_per_m2": 1.89, "asymmetry": 0.5, "isotope": "59Co", "quadrupole_coupling_size_MHz": 19.2, "highest_NQR_line_MHz": 4.0}, "B": {"Vzz_1e21_V_per_m2": 0.65, "asymmetry": 0.42, "Vzz_axis": "at 90° to its shortest bond (to Co)", "isotope": "11B", "quadrupole_coupling_size_MHz": 0.634, "highest_NQR_line_MHz": 0.326}}}, "structure": {"cell": {"a": 5.037, "b": 9.22, "c": 10.594}, "sites": [["Y", "8i", 0, 0, 0.3562], ["Co", "4a", 0, 0, 0], ["Co", "8e", 0.25, 0.25, 0], ["Co", "8f", 0.25, 0.25, 0.25], ["B", "16m", 0, 0.1593, 0.1302]], "relaxed_in": "r²SCAN", "starting_structure": "a calculated one, made by putting other elements into a structure from the Materials Project or the Crystallography Open Database and relaxing it with the learned potential PET-OMat"}, "ground_state": {"method": "r²SCAN", "program": "dft", "energy_above_hull_meV_per_atom": 24, "magnetic_order": "ferromagnetic"}, "notes_on_the_results": {"notes": ["By Löwdin's projections, B's p orbital along the axis of Vzz holds 0.88 electrons, and the two across it 0.93 each on average. These counts move charge from anions to cations, so they compare only between sites with like neighbours, and to about 0.03 electron. In our tests an imbalance of under 0.2 electron followed the gradient poorly.", "At Y, Co1, Co2 and Co3, a coarser mesh of k-points may change the gradient by up to a quarter, or by 0.04 × 10²¹ V/m² where it is small.", "Where the asymmetry is near 1, Vzz's sign and axis say little."]}, "run_times": {"this_property": ["r²SCAN single point with electric field gradients, 2 runs (11 atoms, spin-polarised): 27 s (720 k-points) and 82 s (1,620 k-points) on 16 vCPUs.", "r²SCAN single point (11 atoms, 720 k-points, spin-polarised): 34 s on 16 vCPUs (AMD EPYC).", "Together these used 38 vCPU-minutes."]}}